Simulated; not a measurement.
{"defect": "Al in place of Zr", "place": "4.7 Å into the amorphous ZrO₂ from interface 1, amorphous ZrO₂ under amorphous Al₂O₃", "stack": "amorphous ZrO₂ on amorphous Al₂O₃", "series": ["Al on the Zr site of amorphous ZrO₂ in a stack of amorphous ZrO₂ on amorphous Al₂O₃, by its depth at interface 1, amorphous ZrO₂ under amorphous Al₂O₃"], "model": "The clean cell has 250 atoms and is 11.0 × 11.0 Å in the plane. It repeats 12 Å of amorphous ZrO₂ and 11 Å of amorphous Al₂O₃, with no vacuum. The periodic stack has 12 Å of amorphous ZrO₂ and 11 Å of amorphous Al₂O₃, with two abrupt interfaces and no hydrogen. Both glasses were melted and quenched together, with walls to keep their cations from mixing, on the learned potential NEP89, and then annealed on the learned potential PET-MAD, while a restraint kept the layers from polarising along the normal. This one was chosen from 8 that r²SCAN relaxed, by their energies, gaps, built-in fields and odd coordinations. It was made with Hf, of which Zr then replaced all. r²SCAN aged it by keeping whichever of 294 local disturbances lowered it, and relaxed its atoms and its period at a fixed area. The glass rearranged a little on that replacement, with atoms moving by up to 1.3 Å. It is one model of many possible local structures.", "method": "Plane-wave PAW DFT in our DFT code, with waves that fade out about a cutoff of 510 eV and end at 561, the one k-point (¼, ¼, ¼) and 0.01 eV of Gaussian smearing. The meta-GGA r²SCAN and the screened hybrid HSE06 each relaxed all the atoms, at a fixed lattice. The learned potential PET-MAD, which knows no charge, relaxed 42 starts near this site and proposed 13 forms. Rough neutral single points, and then the relaxed states' orbitals, suggested which charges could be stable with the Fermi level between about -0.3 and 5.3 eV on HSE06's scale below. No charge past ±4 was tried, nor past ±2 in a cell that differs from the clean one only by an O atom or an added H. r²SCAN relaxed the likeliest forms, and some that were built by rule, with the charge +3, +2, +1, 0 or −1. In each charge that it held, it also relaxed any new form among the lowest two that another learned potential found from those forms and 32 or more distortions. That search had two rounds, whose starts and forms are counted together, repeats included. The second had more and other distortions, and handed up to twice as many forms to r²SCAN. HSE06 relaxed the lowest of them and further starts, with the charge +1, 0 or −1. Each charge's lowest state was then solved again, in every functional, with a free spin and a search for lower electronic states. A charge counts only if it stays at the defect. Its periodic images are removed by this study's own solution of Komsa and Pasquarello's model, with a Gaussian charge and a fitted dipole between layers of calculated permittivity, lined up at the far atoms. As a check, HSE06 relaxed each state again in a cell of twice the area, without that search. A layer's band edges are calculated apart, in the same functional on a k-mesh, and lined up by the potential at its inner atoms. They are the bulk material's, and lack a thin layer's confinement, though a monolayer's are those of the lone sheet. A crystal's have r²SCAN's shift from spin–orbit coupling, which nothing else has, and a glass's lie in the tails of its bands. No energy has vibrations or temperature.", "known_errors": "Against 10 measured levels of dangling bonds at Si and SiC under SiO₂, HSE06 was 0.58 eV off on average (28% of the gap). That failed our check, as it did no better between like cases than predicting no change. On Si its +1/0 levels were on average 0.31 eV too low (28%), and its 0/−1 levels 0.13 eV too high (12%). On SiC those of a C adatom over a second-layer C, which may not be the measured centre, were 2.01 eV too high (62%). Against 46 measured levels of main-group defects in bulk crystals, placed in the middle of such stacks' channels, HSE06 gave a value for 43, and was 0.13 eV off on average (7% of the gap). That missed our marks, but beat predicting no change between like cases. Against 24 measured levels of transition metals placed likewise, HSE06 was 0.18 eV off on average (13% of the gap). That passed our check. Against 9 measured levels in insulators, which are less surely assigned, HSE06 gave a value for 7, and was 0.54 eV off on average (8% of the insulator's calculated gap), mostly too low. That missed our marks, but beat predicting no change between like cases. Against 36 measured valence offsets at insulators, HSE06 was 0.73 eV off on average (36% of their size), mostly too low. That missed our marks, but beat predicting no change between like cases. HSE06's isotropic hyperfine couplings were a median of 22% from 9 measured ones. That missed our marks, but beat predicting no change between like cases. A 4×4 k-mesh moved r²SCAN's formation energies of seven defects by up to 0.03 eV (about 1%) in a stack on Si that is 12 Å wide, and a Si vacancy's by 0.18 eV (about 5%) in one of 11 Å. The search for forms had one round unless the method says two, and it can miss a lower one, above all in a glass. After one round, a harder search put some charge over 0.1 eV lower in r²SCAN in 18 of 70 random defects, by 0.55 eV on average (19% of those formation energies) and up to 1.3. After two, a third round did so in 8 of 50 others, by 0.47 eV on average (23% of those formation energies) and up to 1.0. A state with fewer than two unpaired electrons had our DFT code's light search for lower electronic states, and its standard one lowered none of 180 such states. In 139 defects, VASP's r²SCAN levels on the same structures differed by 0.02 eV on average (0.8% of the first layer's HSE06 gap).", "notes": ["In HSE06's charge +1 the stack's own anions have bonded to each other (O58–O215), which takes two holes. A level that makes such a bond may be the stack's own, and the search reaches it beside only some defects.", "In a cell of twice the area, charge +1 relaxed to other bonds, which is part of its change there.", "A level within about 1 eV of an edge of amorphous ZrO₂ may be that of a carrier which the glass traps by itself, beside the defect."], "conventions": "Edges, levels and orbitals count from each functional's own valence edge of amorphous ZrO₂, where that layer comes nearest to the defect. A formation energy has the Fermi level there, and exchanges atoms with fcc Al and hcp Zr. A solid element has its r²SCAN structure, a dense k-mesh, and no spin unless it's Cr, Mn, Fe, Co or Ni. A hybrid's energy for a metal is a doubtful zero, as the program often warned there of an unstable state, and its search lowered Co and Ni by 0.1 to 0.3 eV an atom. Atoms keep their numbers in the clean stack. The near atoms' places count from the defect's centre, with z across the layers. Each is at its periodic image nearest that, so a bond may cross the cell's edge. An IAO charge is an atom's charge in our DFT code's intrinsic atomic orbitals. A distortion includes any shift of whole layers against each other, which so small a cell can exaggerate.", "the_site_in_the_clean_stack_in_HSE06": {"atoms": [{"atom": "Zr31", "bonds_angstrom": ["O 2.029", "O 2.034", "O 2.075", "O 2.109", "O 2.133", "O 2.258"], "iao_charge": 1.59}]}, "band_edges_eV": {"HSE06": {"amorphous ZrO₂": {"valence": 0.0, "conduction": 5.06}, "amorphous Al₂O₃": {"valence": -0.03, "conduction": 5.41}}, "HISS": {"amorphous ZrO₂": {"valence": 0.0, "conduction": 5.85}, "amorphous Al₂O₃": {"valence": -0.1, "conduction": 6.41}}, "TASK": {"amorphous ZrO₂": {"valence": 0.0, "conduction": 4.67}, "amorphous Al₂O₃": {"valence": 0.04, "conduction": 6.16}}, "r²SCAN": {"amorphous ZrO₂": {"valence": 0.0, "conduction": 3.99}, "amorphous Al₂O₃": {"valence": 0.06, "conduction": 4.43}}}, "lowest held charges as the Fermi level rises through the gap of amorphous ZrO₂": {"HSE06": ["+1", "−1"], "HISS": ["+1", "−1"], "TASK": ["+1", "−1"]}, "charge_transition_levels": [{"charges": "+1/0", "eV": {"HSE06": 1.45, "HISS": 1.95, "TASK": 0.42}, "against amorphous ZrO₂": {"in the gap": ["HSE06", "HISS", "TASK"]}, "in_HSE06": {"both_charges_can_be_the_lowest": false, "mass_weighted_distortion_angstrom_root_u": 11.1, "note": "The two charges differ in their bonds, so the distortion and any relaxation energy include that rebonding, which may have a barrier.", "from the edges of amorphous ZrO₂, eV": {"over_valence": 1.45, "under_conduction": 3.61}, "from the edges of amorphous Al₂O₃, eV": {"over_valence": 1.48, "under_conduction": 3.96}, "eV in a cell of twice the area": 1.44}}, {"charges": "+1/−1", "eV": {"HSE06": 1.14, "HISS": 1.6, "TASK": 0.26}, "against amorphous ZrO₂": {"in the gap": ["HSE06", "HISS", "TASK"]}, "in_HSE06": {"both_charges_can_be_the_lowest": true, "mass_weighted_distortion_angstrom_root_u": 14.3, "note": "The two charges differ in their bonds, so the distortion and any relaxation energy include that rebonding, which may have a barrier.", "from the edges of amorphous ZrO₂, eV": {"over_valence": 1.14, "under_conduction": 3.92}, "from the edges of amorphous Al₂O₃, eV": {"over_valence": 1.17, "under_conduction": 4.27}, "eV in a cell of twice the area": 1.13}}, {"charges": "0/−1", "eV": {"HSE06": 0.84, "HISS": 1.26, "TASK": 0.11}, "against amorphous ZrO₂": {"in the gap": ["HSE06", "HISS", "TASK"]}, "in_HSE06": {"both_charges_can_be_the_lowest": false, "mass_weighted_distortion_angstrom_root_u": 4.3, "from the edges of amorphous ZrO₂, eV": {"over_valence": 0.84, "under_conduction": 4.23}, "from the edges of amorphous Al₂O₃, eV": {"over_valence": 0.86, "under_conduction": 4.57}, "at the fixed atoms of charge 0": {"vertical_level_eV": 2.46, "relaxation_energy_eV": 1.62}, "eV in a cell of twice the area": 0.82}}], "U = E(q+1) + E(q−1) − 2E(q), in eV, by q": {"0": {"HSE06": -0.61, "HISS": -0.69, "TASK": -0.31}}, "charge_states": [{"charge": "+1", "formation_energy_eV": {"HSE06": 3.07, "HISS": 2.87}, "in_HSE06": {"net_spin_moment_mu_B": 0, "atoms": [{"atom": "Al251", "bonds_angstrom": {"O179": 1.79, "O51": 1.803, "O58": 1.85, "O216": 1.86, "O89": 1.979}, "iao_charge": 1.2}, {"atom": "Zr6", "bonds_angstrom": {"O90": 2.026, "O213": 2.093, "O57": 2.101, "O77": 2.112, "O194": 2.152, "O43": 2.25}, "iao_charge": 1.61, "iao_charge_in_the_clean_stack": 1.59}, {"atom": "O234", "bonds_angstrom": {"Zr21": 2.039, "Zr14": 2.074, "Zr19": 2.44}, "bond_angles_degrees": [95.1, 106.4, 134.1], "iao_charge": -0.81, "iao_charge_in_the_clean_stack": -0.82}, {"atom": "Zr7", "bonds_angstrom": {"O84": 2.031, "O249": 2.038, "O102": 2.047, "O193": 2.145, "O207": 2.16, "O109": 2.207}, "iao_charge": 1.55, "iao_charge_in_the_clean_stack": 1.57}, {"atom": "O52", "bonds_angstrom": {"Zr9": 2.08, "Zr5": 2.092, "Zr16": 2.308, "Zr36": 2.444}, "bond_angles_degrees": [93.1, 98.8, 104.1, 105.5, 117.4, 138.1], "iao_charge": -0.8, "iao_charge_in_the_clean_stack": -0.8}, {"atom": "Zr28", "bonds_angstrom": {"O222": 1.968, "O79": 2.061, "O89": 2.079, "O57": 2.085, "O184": 2.196, "O90": 2.403}, "iao_charge": 1.64, "iao_charge_in_the_clean_stack": 1.62}, {"atom": "O58", "bonds_angstrom": {"O215": 1.451, "Al251": 1.85, "Zr33": 2.276}, "bond_angles_degrees": [65.9, 105.8, 156.1], "iao_charge": -0.48, "iao_charge_in_the_clean_stack": -0.76}, {"atom": "Zr36", "bonds_angstrom": {"O47": 2.048, "O51": 2.06, "O237": 2.083, "O175": 2.122, "O75": 2.303, "O89": 2.322, "O52": 2.444}, "iao_charge": 1.63, "iao_charge_in_the_clean_stack": 1.62}], "new_bonds_angstrom": {"Zr19–O234": 2.44, "Zr36–O52": 2.44, "O51–Al251": 1.8, "O58–O215": 1.45, "O58–Al251": 1.85, "O89–Al251": 1.98, "O179–Al251": 1.79, "O216–Al251": 1.86}, "broken_bonds_angstrom": {"Zr6–O234": 3.04, "Zr7–O52": 3.53, "Zr28–O58": 3.06, "Zr36–O184": 3.13}, "largest_move_of_a_host_atom_angstrom": {"within 5 Å": 1.1, "beyond": 0.68}, "included_correction_for_periodic_images_eV": 0.02, "near_atoms_angstrom": {"Al251": [-0.12, 0.48, -0.07], "O58": [1.06, -0.84, -0.64], "O216": [-1.41, -0.34, 0.99], "O179": [0.72, 1.4, 1.21], "O51": [-1.49, 1.17, -1.01], "O215": [0.91, -1.93, 0.31], "O89": [0.82, 1.82, -1.18], "O99": [-1.56, -2.36, -1.27], "Zr19": [-2.09, -2.38, 0.69], "O44": [0.25, -0.41, 3.3], "Zr14": [-3.18, 1.03, 0.19], "O103": [2.53, -0.52, 2.23], "Zr40": [2.04, 2.81, 0.36], "Zr36": [-1.06, 3.18, -1.17], "Zr28": [1.97, 1.15, -2.77], "Zr15": [1.51, 1.19, 3.05], "Zr33": [1.66, -2.87, -1.46], "O234": [-3.58, -0.87, -0.52], "O222": [0.78, -0.04, -3.79], "O237": [-2.36, 3.13, 0.46], "O90": [3.39, 1.88, -0.97], "O47": [0.32, 4.01, 0.1], "O77": [4.29, -0.86, -0.25], "Zr21": [-3.34, -1.8, -2.33], "O57": [3.6, -0.15, -2.67], "O184": [0.81, 2.8, -3.64], "O75": [-2.25, 2.72, -3.08], "O194": [-4.12, 1.8, -1.66], "Zr16": [-1.2, -4.44, -1.86], "Zr6": [5.01, 0.75, -1.4], "O175": [-0.58, 4.72, -2.55], "O213": [-5.26, 1.11, 0.52], "O84": [-2.79, -3.71, -2.98], "O79": [3.3, 2.03, -4.08], "O43": [-4.77, -0.25, -3.01], "O52": [-2.77, 4.91, -1.46], "Zr5": [-4.17, 3.8, -2.54], "Zr9": [-3.81, -5.47, 0.24], "O102": [-4.63, -2.45, -4.73], "O207": [-3.2, 4.78, -4.26], "Zr7": [-4.32, -4.38, -4.13], "O109": [-3.09, -4.2, -5.95], "O249": [-5.44, 5.49, -2.85], "O193": [-5.33, -5.39, -5.73]}}, "change of HSE06's formation energy in a cell of twice the area, eV": 0.02}, {"charge": "0", "formation_energy_eV": {"HSE06": 4.52, "HISS": 4.82}, "in_HSE06": {"net_spin_moment_mu_B": 1, "atoms": [{"atom": "Al251", "bonds_angstrom": {"O179": 1.834, "O51": 1.846, "O216": 1.866, "O58": 1.874, "O215": 1.976}, "iao_charge": 1.2}, {"atom": "O215", "bonds_angstrom": {"Al251": 1.976, "Zr27": 2.217, "Zr33": 2.343}, "bond_angles_degrees": [107.5, 119.0, 129.0], "iao_charge": -0.59, "iao_charge_in_the_clean_stack": -0.82}, {"atom": "O58", "bonds_angstrom": {"Al251": 1.874, "Zr33": 2.137, "Zr28": 2.165}, "bond_angles_degrees": [116.7, 120.8, 122.5], "iao_charge": -0.74, "iao_charge_in_the_clean_stack": -0.76}], "new_bonds_angstrom": {"O51–Al251": 1.85, "O58–Al251": 1.87, "O179–Al251": 1.83, "O215–Al251": 1.98, "O216–Al251": 1.87}, "largest_move_of_a_host_atom_angstrom": {"within 5 Å": 0.43, "beyond": 0.09}, "hirshfeld_spins": {"O215": 0.61, "O58": 0.28}, "hyperfine_couplings_MHz": [{"atom": "O215", "isotope": "O-17", "isotropic": -52.0, "principal_values": [-262.0, 52.7, 53.2]}, {"atom": "O58", "isotope": "O-17", "isotropic": -54.2, "principal_values": [-153.7, -4.7, -4.1]}, {"atom": "Al251", "isotope": "Al-27", "isotropic": -32.1, "principal_values": [-33.7, -32.1, -30.6]}, {"atom": "O192", "isotope": "O-17", "isotropic": -16.9, "principal_values": [-32.9, -9.0, -8.9]}], "localised_orbitals": [{"eV": 2.15, "spin": "down", "filling": 0.0, "share_on_the_near_atoms": 0.87, "largest_shares": {"O215": 0.55, "O58": 0.25}}], "included_correction_for_periodic_images_eV": 0.0, "near_atoms_angstrom": {"Al251": [0.0, 0.0, 0.0], "O179": [0.89, 1.22, 1.04], "O51": [-1.18, 1.03, -0.97], "O216": [-1.5, -0.43, 1.02], "O58": [1.18, -0.63, -1.31], "O215": [0.82, -1.72, 0.51], "O89": [1.14, 2.11, -1.32], "O99": [-1.65, -2.28, -1.16], "Zr14": [-3.01, 1.09, 0.12], "O44": [0.24, -0.41, 3.28], "Zr36": [-0.68, 3.02, -1.28], "Zr19": [-2.09, -2.49, 0.81], "Zr28": [2.06, 0.85, -2.62], "Zr33": [1.65, -2.71, -1.45], "Zr15": [1.51, 1.18, 2.97], "O103": [2.61, -0.53, 2.33], "Zr40": [2.22, 2.77, 0.31], "Zr27": [1.66, -2.35, 2.46]}}, "change of HSE06's formation energy in a cell of twice the area, eV": 0.01, "higher_forms_without_the_electronic_search": {"HSE06": [{"eV_higher": 0.34, "net_spin_moment_mu_B": 1, "new_bonds_angstrom": {"O51–Al251": 2.02, "O58–Al251": 1.85, "O179–Al251": 1.83, "O215–Al251": 1.86, "O216–Al251": 1.9}}]}}, {"charge": "−1", "formation_energy_eV": {"HSE06": 5.35, "HISS": 6.08, "r²SCAN": 4.63}, "in_HSE06": {"net_spin_moment_mu_B": 0, "atoms": [{"atom": "Al251", "bonds_angstrom": {"O179": 1.857, "O58": 1.867, "O215": 1.911, "O216": 1.911, "O51": 1.919}, "iao_charge": 1.18}], "new_bonds_angstrom": {"O51–Al251": 1.92, "O58–Al251": 1.87, "O179–Al251": 1.86, "O215–Al251": 1.91, "O216–Al251": 1.91}, "largest_move_of_a_host_atom_angstrom": {"within 5 Å": 0.43, "beyond": 0.16}, "included_correction_for_periodic_images_eV": 0.06, "near_atoms_angstrom": {"Al251": [0.1, -0.12, 0.01], "O51": [-1.12, 1.01, -0.96], "O179": [0.97, 1.18, 1.0], "O216": [-1.5, -0.43, 1.02], "O58": [1.15, -0.63, -1.45], "O215": [0.79, -1.79, 0.63], "O89": [1.23, 2.09, -1.38], "O99": [-1.66, -2.29, -1.15], "Zr14": [-2.95, 1.08, 0.11], "O44": [0.24, -0.4, 3.27], "Zr36": [-0.6, 2.97, -1.34], "Zr19": [-2.01, -2.52, 0.86], "Zr33": [1.66, -2.67, -1.38], "Zr28": [2.07, 0.74, -2.64], "Zr15": [1.54, 1.16, 2.95], "Zr40": [2.28, 2.74, 0.27], "O103": [2.65, -0.54, 2.36]}}, "change of HSE06's formation energy in a cell of twice the area, eV": -0.01, "higher_forms_without_the_electronic_search": {"r²SCAN": [{"eV_higher": 0.26, "net_spin_moment_mu_B": 0, "new_bonds_angstrom": {"Zr22–O53": 2.49, "Zr23–O215": 2.41, "O51–Al251": 1.81, "O58–Al251": 1.81, "O179–Al251": 1.81, "O216–Al251": 1.83}, "broken_bonds_angstrom": {"Zr28–O184": 2.87}}, {"eV_higher": 0.43, "net_spin_moment_mu_B": 0, "new_bonds_angstrom": {"O51–Al251": 1.85, "O58–Al251": 1.84, "O99–Al251": 1.95, "O215–Al251": 1.9, "O216–Al251": 1.93}}]}}], "to_add_to_HSE06's_formation_energies_eV": {"with Zr from amorphous ZrO₂ that is in equilibrium with the element O": -10.32, "with Al from amorphous Al₂O₃ that is in equilibrium with the element O": 7.49}, "charges_tried_and_not_held": {"r²SCAN": {"+3": "the charge or a change of bonds went elsewhere in the stack", "+2": "a hole lay in the stack's own filled states, wholly or in part", "0": "the charge or a change of bonds went elsewhere in the stack"}}, "agreement_of_the_functionals": {"formation_energies_of_one_sign": "3 of 3"}, "run_times": ["r²SCAN relaxation in our DFT code, 15 runs (250 atoms): 46 to 1,883 s each on 16 vCPUs (AMD EPYC, AMD EPYC 9755, Intel Xeon, Intel Xeon 6975P-C).", "search of the defect's forms with the learned potential PET-MAD, 2 runs (250 atoms): 166 to 266 s each on 16 vCPUs (AMD EPYC).", "r²SCAN single point with a search for lower states in our DFT code, 2 runs (250 atoms): 138 to 914 s each on 16 vCPUs (AMD EPYC, Intel Xeon).", "r²SCAN rough single points on the proposed forms in our DFT code, 4 runs (250 atoms): 88 to 477 s each on 16 vCPUs (AMD EPYC, Intel Xeon).", "relaxations with a learned potential, and not DFT, 2 runs (250 atoms): 7 s each on one shared H100.", "HSE06 relaxation in our DFT code, 4 runs (250 atoms): 357 to 2,862 s each on 16 vCPUs (AMD EPYC, Intel Xeon 6975P-C).", "HSE06 single point with a search for lower states in our DFT code (250 atoms): 613 s on 32 vCPUs (AMD EPYC).", "HSE06 relaxation in our DFT code, 5 runs (250 to 500 atoms): 23 to 93 s each on one H100.", "HSE06 single point with a search for lower states in our DFT code, 4 runs (250 atoms): 39 to 45 s each on one H100.", "HISS single point with a search for lower states in our DFT code, 3 runs (250 atoms): 54 to 61 s each on one H100.", "HISS single point with a search for lower states in our DFT code (250 atoms): 638 s on 32 vCPUs (AMD EPYC).", "TASK single point with a search for lower states in our DFT code, 3 runs (250 atoms): 13 to 18 s each on one H100.", "TASK single point with a search for lower states in our DFT code (250 atoms): 159 s on 16 vCPUs (AMD EPYC)."]}